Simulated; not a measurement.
{"formula": "SrV2O6", "space_group": "C2/m", "property": "electric field gradients and quadrupole couplings", "method": {"name": "r²SCAN", "program": "dft", "known_error": "In our tests on 74 crystals, 83 quadrupole couplings of various elements lay typically 10% from the measured ones, and within 25% four times in five, though small ones can be far off."}, "notes": ["The gradients are for atoms at rest. Vzz is the tensor's principal value of largest size. A coupling is the size of eQVzz/h, for the isotope's tabulated quadrupole moment Q (Stone, IAEA, INDC(NDS)-0833, 2021). A site's number counts its element's sites in the structure's order.", "The remaining notes are on the crystal's structure and ground state.", "In our tests on thirteen oxides of pentavalent V, the gap in r²SCAN was from 13% narrower than the measured one to 30% wider, and more often wider."], "structure": {"cell": {"a": 10.538, "b": 3.704, "c": 7.284, "beta": 103.29}, "sites": [["Sr", "2a", 0, 0, 0], ["V", "4i", 0.2357, 0, 0.6637], ["O", "4i", 0.0947, 0, 0.717], ["O", "4i", 0.2465, 0, 0.3983], ["O", "4i", 0.3529, 0, 0.8632]], "relaxed_in": "r²SCAN", "starting_structure": "a calculated one from the Open Quantum Materials Database"}, "values": {"sites": {"Sr": {"Vzz_1e21_V_per_m2": 1.77, "asymmetry": 0.43, "isotope": "87Sr", "quadrupole_coupling_size_MHz": 13.0, "highest_NQR_line_MHz": 2.14}, "V": {"Vzz_1e21_V_per_m2": 4.26, "asymmetry": 0.2, "Vzz_axis": "along b", "isotope": "51V", "quadrupole_coupling_size_MHz": 5.36, "highest_NQR_line_MHz": 1.14}, "O1": {"Vzz_1e21_V_per_m2": -3.35, "asymmetry": 0.75, "isotope": "17O", "quadrupole_coupling_size_MHz": 2.08, "highest_NQR_line_MHz": 0.572}, "O2": {"Vzz_1e21_V_per_m2": -5.15, "asymmetry": 0.79, "isotope": "17O", "quadrupole_coupling_size_MHz": 3.19, "highest_NQR_line_MHz": 0.873}, "O3": {"Vzz_1e21_V_per_m2": -3.33, "asymmetry": 0.27, "isotope": "17O", "quadrupole_coupling_size_MHz": 2.06, "highest_NQR_line_MHz": 0.611}}}, "ground_state": {"method": "r²SCAN", "program": "dft", "energy_above_hull_meV_per_atom": 18, "magnetic_order": "none"}, "notes_on_the_results": {"notes": ["By Löwdin's projections, V's d orbitals hold 3.22 electrons, and dxy + dx²−y² − (dxz + dyz)/2 − dz² is +0.22, with z along the axis of Vzz. These counts move charge from anions to cations, so they compare only between sites with like neighbours, and to about 0.03 electron. A positive imbalance makes Vzz more positive, but uneven p orbitals, which aren't counted, often outweigh it.", "The remaining notes are on the crystal's structure and ground state.", "The crystal lies 18 meV per atom above another structure of this formula, a measured one (COD 1540209) in space group Pnma."]}, "run_times": {"this_property": ["r²SCAN single point with electric field gradients (9 atoms, 300 k-points): 13 s on 4 vCPUs (AMD EPYC).", "r²SCAN single point (9 atoms, 300 k-points): 17 s on 4 vCPUs (AMD EPYC).", "Together these used 2.0 vCPU-minutes."]}}